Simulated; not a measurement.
{"material": "amorphous Zn₄₀Sn₃₃Ga₂₇ oxide", "family": "amorphous oxide semiconductors", "design": {"base": "Sn", "second": "Ga", "second_percent": 27, "third": "Zn", "third_percent": 40, "fourth": null, "fourth_percent": 0}, "nominal_atomic_percent": {"Ga": 10.95, "O": 59.43, "Sn": 13.39, "Zn": 16.23}, "method": "One cell of this glass, which learned potentials quenched from the melt and DFT then relaxed. One cell's values scatter about the glass's. Springs kept the hot anions from pairing. So fast a quench leaves more disorder than a real glass has, and the composition may really crystallise or unmix. VASP then calculated the cells in r²SCAN+rVV10 at one k-point, without spin. A cell counts as relaxed if no force is over 0.15 eV/Å. A learned potential proposes how the ions follow a strain or a field, and directions in which it slides are pinned. That can leave one cell's modulus a fifth too high. The moduli are Voigt's averages, an upper bound. Neighbours are counted within 1.32 times the cation's usual distance to its three nearest anions, and their means are over the cations. The mean bond length averages each kind of bond's median. The formation energy is from the elements' crystals and molecules, whose runs had their own cutoff and k-meshes, with no correction. The electrons' responses are plain r²SCAN's. ε∞ is from our DFT code, by perturbation theory on a 3×3×3 mesh, with the cells as VASP had relaxed them. The ions' part of κ is VASP's, with Born charges from a finite field at one k-point. The spectrum is VASP's, of independent electrons on a 3×3×3 mesh, with the empty bands raised by HSE06's shift. Tauc's line is fitted where α is 30,000 to 200,000 per cm, and no gap is given where it ends well below the cells' lowest transitions. The index is at 633 nm, from our DFT code's ε∞, with that spectrum's dispersion.", "check_against_measurements": {"summary": "Against measurements on dense films and bulk glasses of oxides and oxynitrides, this method's mean error, and its root-mean-square error in a change, were: density 1% low and 5% (45 cases); Young's modulus 18% low and 21% (29 cases); index 1% high and 3% (34 cases); dielectric constant κ 3% low and 37% (76 cases); Tauc gap 13% low and 23% (31 cases, and 1 with no value). Over amorphous materials of all sorts, they were 1% high and 2% for 50 bond lengths, and 1% high and 13% for 53 coordination numbers. No formation energy or thermal conductivity was compared. Those cases had ε∞ from VASP's finite field at one k-point, so the index and κ with our DFT code's ε∞ haven't been compared with measurements.", "properties": {"density": {"bar": "met", "least_change_taken_as_resolved": "12%"}, "Young's modulus": {"bar": "missed, with an error in a change of 21% (23% among films), against a bar of 11% and 64% for predicting no change", "least_change_taken_as_resolved": "26%"}, "refractive index": {"bar": "missed, with an error in a change of 4.1% among films, against a bar of 3.5% and 19% for predicting no change", "least_change_taken_as_resolved": "7%"}, "dielectric constant κ": {"bar": "missed, with an error in a change of 37% (45% among films), against a bar of 15% and 90% for predicting no change", "least_change_taken_as_resolved": "57%"}, "mean bond length": {"bar": "missed, with an error in a change of 2.7% among films, against a bar of 2% and 22% for predicting no change", "least_change_taken_as_resolved": "4%"}, "mean coordination number": {"bar": "missed, with an error in a change of 13% (15% among films), against a bar of 10% and 69% for predicting no change", "least_change_taken_as_resolved": "17%"}}}, "atoms_in_the_cell": {"Ga": 10, "O": 57, "Sn": 13, "Zn": 16}, "density_g_per_cm3": 5.854, "youngs_modulus_gpa": 80.335, "mean_coordination": 4.718, "mean_bond_length_angstrom": 1.984, "formation_energy_ev_per_atom": -1.743, "static_dielectric_constant": 14.15, "refractive_index": 2.064, "bulk_modulus_gpa": 87.513, "shear_modulus_gpa": 29.82, "electronic_dielectric_constant": 4.059, "hse06_gap_between_levels_at_gamma_ev": 2.641, "failures": [], "structure_from_the_learned_potential": {"cubic_cell_side_angstrom": 10.622, "positions_angstrom": {"Ga": [[9.901, 9.517, 0.501], [3.086, 5.306, 2.153], [10.408, 3.94, 8.526], [0.949, 3.801, 4.058], [5.046, 6.158, 10.412], [5.494, 0.146, 2.157], [2.971, 8.857, 3.886], [9.908, 7.034, 9.058], [9.356, 1.769, 10.542], [2.178, 5.088, 9.674]], "O": [[7.055, 9.9, 6.862], [4.524, 6.266, 1.57], [6.576, 0.3, 3.559], [0.888, 10.155, 1.298], [9.727, 0.158, 9.801], [5.517, 1.643, 0.955], [8.632, 8.168, 8.296], [1.034, 6.54, 8.592], [7.005, 3.6, 2.737], [5.134, 2.18, 4.946], [10.177, 7.268, 2.957], [10.197, 10.08, 4.059], [3.563, 0.446, 2.2], [7.801, 2.461, 9.799], [7.371, 8.31, 4.418], [1.643, 5.42, 0.803], [10.186, 7.748, 0.108], [5.211, 9.285, 1.131], [2.476, 3.177, 4.849], [9.883, 4.248, 2.785], [8.79, 5.823, 4.943], [2.095, 0.028, 4.4], [6.368, 7.345, 9.951], [7.041, 10.117, 9.555], [6.767, 4.365, 7.125], [1.596, 4.068, 8.225], [8.382, 9.402, 1.528], [3.325, 6.527, 6.617], [3.981, 3.675, 2.316], [1.541, 2.366, 1.999], [3.179, 3.435, 10.207], [9.399, 1.508, 1.815], [0.565, 4.861, 5.626], [6.038, 4.598, 10.224], [2.38, 8.275, 10.127], [8.032, 2.518, 5.142], [3.405, 0.481, 10.051], [5.344, 5.478, 4.534], [2.003, 9.357, 7.406], [2.515, 8.25, 2.227], [7.17, 6.535, 2.043], [4.157, 3.963, 6.96], [3.699, 6.038, 9.197], [10.17, 0.173, 6.855], [10.097, 7.89, 6.045], [4.488, 8.849, 8.37], [10.504, 3.135, 10.218], [9.211, 5.326, 8.956], [10.555, 2.163, 4.224], [4.345, 10.45, 6.005], [5.144, 1.58, 8.193], [6.393, 7.161, 6.887], [1.764, 5.444, 3.425], [2.592, 1.499, 7.193], [9.401, 3.14, 7.304], [4.754, 8.597, 4.053], [1.742, 8.047, 4.945]], "Sn": [[3.148, 9.518, 0.766], [2.717, 7.624, 8.242], [6.096, 9.758, 5.108], [3.414, 2.183, 1.087], [6.249, 1.253, 9.79], [8.627, 2.653, 3.277], [0.627, 9.54, 5.807], [0.602, 0.731, 2.863], [3.312, 1.476, 5.284], [5.165, 5.64, 6.507], [6.532, 8.545, 8.36], [3.592, 10.597, 7.995], [0.296, 6.597, 4.704]], "Zn": [[8.944, 10.106, 8.138], [0.948, 7.301, 1.417], [0.431, 3.889, 1.252], [5.796, 7.018, 3.387], [6.977, 8.275, 0.915], [8.699, 5.908, 2.968], [6.615, 4.759, 1.357], [8.477, 4.312, 6.055], [5.855, 2.704, 6.636], [2.346, 4.694, 6.421], [3.339, 2.897, 8.38], [5.31, 3.674, 3.77], [9.608, 1.735, 6.029], [8.851, 8.903, 3.309], [7.489, 4.416, 8.991], [8.182, 7.417, 5.998]]}}, "structure_relaxed_by_dft": {"cubic_cell_side_angstrom": 10.599, "positions_angstrom": {"Ga": [[9.894, 9.497, 0.491], [3.075, 5.306, 2.161], [10.391, 3.932, 8.5], [0.914, 3.774, 4.052], [5.041, 6.146, 10.379], [5.496, 0.142, 2.157], [2.969, 8.84, 3.883], [9.882, 7.027, 9.022], [9.36, 1.762, 10.522], [2.169, 5.078, 9.649]], "O": [[7.052, 9.916, 6.85], [4.529, 6.25, 1.569], [6.627, 0.324, 3.538], [0.912, 10.125, 1.301], [9.751, 0.16, 9.762], [5.502, 1.646, 0.955], [8.601, 8.16, 8.266], [1.035, 6.525, 8.567], [6.976, 3.582, 2.73], [5.13, 2.153, 4.914], [10.155, 7.248, 2.953], [10.171, 10.037, 4.056], [3.565, 0.445, 2.223], [7.8, 2.47, 9.795], [7.357, 8.298, 4.416], [1.639, 5.414, 0.809], [10.159, 7.723, 0.106], [5.205, 9.265, 1.106], [2.461, 3.162, 4.825], [9.84, 4.203, 2.796], [8.775, 5.819, 4.929], [2.085, 0.026, 4.398], [6.367, 7.325, 9.914], [7.053, 10.118, 9.525], [6.753, 4.379, 7.102], [1.601, 4.052, 8.188], [8.363, 9.399, 1.512], [3.315, 6.517, 6.588], [3.969, 3.668, 2.309], [1.534, 2.354, 2.011], [3.177, 3.431, 10.188], [9.38, 1.478, 1.817], [0.539, 4.832, 5.629], [6.01, 4.566, 10.19], [2.37, 8.251, 10.104], [7.979, 2.514, 5.157], [3.363, 0.487, 10.043], [5.318, 5.485, 4.515], [1.997, 9.343, 7.396], [2.523, 8.203, 2.226], [7.16, 6.519, 2.028], [4.155, 3.943, 6.92], [3.698, 6.026, 9.159], [10.152, 0.175, 6.848], [10.088, 7.856, 6.066], [4.483, 8.845, 8.371], [10.507, 3.135, 10.199], [9.191, 5.317, 8.933], [10.503, 2.133, 4.235], [4.347, 10.425, 6.002], [5.141, 1.577, 8.177], [6.355, 7.181, 6.852], [1.74, 5.432, 3.433], [2.585, 1.504, 7.173], [9.341, 3.116, 7.318], [4.764, 8.624, 4.017], [1.739, 8.023, 4.941]], "Sn": [[3.137, 9.489, 0.772], [2.715, 7.611, 8.215], [6.104, 9.766, 5.092], [3.398, 2.172, 1.085], [6.25, 1.272, 9.775], [8.563, 2.594, 3.281], [0.62, 9.513, 5.803], [0.601, 0.719, 2.869], [3.308, 1.471, 5.269], [5.152, 5.634, 6.492], [6.519, 8.541, 8.34], [3.576, 10.586, 7.991], [0.296, 6.574, 4.7]], "Zn": [[8.892, 10.118, 8.118], [0.936, 7.277, 1.421], [0.42, 3.897, 1.26], [5.794, 7.022, 3.382], [6.979, 8.24, 0.91], [8.679, 5.875, 2.95], [6.554, 4.745, 1.362], [8.466, 4.317, 6.046], [5.881, 2.69, 6.599], [2.343, 4.669, 6.385], [3.349, 2.906, 8.361], [5.285, 3.676, 3.77], [9.587, 1.739, 6.032], [8.83, 8.866, 3.288], [7.478, 4.404, 8.971], [8.167, 7.404, 6.001]]}}, "run_times": ["r²SCAN response to a field in our DFT code, 4 runs (96 to 101 atoms): 25 to 30 s each on one H100."]}